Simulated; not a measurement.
{"property": "hyperfine couplings of a paramagnetic defect, as ESR and ENDOR would see them", "host": "orthorhombic Si₂N₂O", "formula": "Si2N2O", "defect": "Cr on a site of Si", "symbol": "Cr_Si", "charge": -1, "spin_S": "3/2", "method": "Every coupling is calculated by DFT, and not measured, in the plane-wave PAW program VASP 6.6.1 (a patched build), with the tensors as in Szász, Hornos, Marsman and Gali (Phys. Rev. B 88, 075202). Each is under its method's name: the screened hybrid HSE06; DD-PBE0, an unscreened hybrid with a share of 1/ε∞ = 0.311 of exact exchange (with ε∞ from r²SCAN in our DFT code); the meta-GGA r²SCAN; or the GGA PBEsol. With less exact exchange a trapped carrier tends to spread further. The cell has 160 sites, on r²SCAN's lattice from our DFT code, with the Γ point alone, a cutoff of 400 eV and the PAW files Cr_pv, N, O and Si_GW. The starting structure and the spin came from an earlier search over sites, shapes and spins, in r²SCAN and HSE06 in our DFT code. HSE06 relaxed it at that spin, aiming at forces under 0.05 eV/Å. Each method was then made self-consistent at that one structure and spin, from HSE06's orbitals. The contact term includes VASP's perturbative term for the core's polarisation at Cr, N and O, which VASP finds with a GGA's potential in every method. It leaves out the frozen core's polarisation at Si. No zero-field splitting is given, since this method can't give one for spins on heavier atoms or on separate anions. The calculation is scalar-relativistic, with no spin–orbit coupling, and so has no g shift and no orbital term. It has no vibrations either. Nuclear spins, moments and abundances are from EasySpin's table, after Stone (IAEA INDC(NDS)-0658 and 0650).", "lab_check": "For transition-metal guests' own nuclei, the method missed its check against 28 measured couplings: HSE06's median error in a coupling's size was 39%, with 8 within 30%. DD-PBE0's was 39%, r²SCAN's 51% and PBEsol's 48%. Even the 16 d³ and d⁵ ions of V to Fe, which have little orbital moment, were all too small in size in HSE06, by 30 to 57%. The 5 d⁷ and d⁸ ions of Co, Ni and Cu, whose orbital term is left out, were all too large, by 15 to 216%. For nuclei other than transition-metal guests' own, the method passed its check against 73 measured couplings of 45 centres: HSE06's median error in a coupling's size was 7%, with 65 within 30%. DD-PBE0's was 7%, r²SCAN's 10% and PBEsol's 19%. HSE06's median error in 16 measured quadrupole couplings' sizes was 8%, and 58 of 71 centres had the point group of their source's model. Signs weren't checked, and many of the measured values were read from abstracts or from others' tables. Another 8 measured centres have no finished calculation.", "known_error": "In tests in HSE06 on a few centres, the largest coupling of the atom with the most spin changed by up to 7% in a cell twice as large (5 centres, in SiC, AlN, Si₃N₄ and HfO₂), by up to 3% with a higher cutoff and finer grids (9 centres), and by under 1% when relaxed further (10). In the first two of those tests, weaker couplings changed by up to 11% and 6%. All of those were at the Γ point. For five more centres in smaller cells of InGaZnO₄, In₂O₃ and ZnO, three of them at a mean-value point, the higher cutoff and finer grids changed none by over 4%. In narrower gaps the spin reaches further, and the errors are larger: for Se⁺ in Si, in PBEsol, 512 sites on a mesh changed the nearest Si's coupling by about 20%, and a weaker one by over a factor of two. Each PAW file was tested on a few small radicals or free ions, against all-electron X2C in PySCF in the same functional, with the coupling's operator by our own code. Each isotope below has VASP's error in a for the worst test with s-like spin, and for the worst with pure p or d spin, whose a comes from polarisation alone, where there was such a test. Those errors are percentages of the all-electron HSE06 value, and a positive one lies on the side away from zero. With p or d spin, much of r²SCAN's and PBEsol's difference from HSE06 in a is this error in the core's treatment, so b and the atoms' spins compare the functionals more fairly. The field gradients weren't tested in that way. Quadrupole couplings of B, Zn, Ga, Ge and In may be somewhat off. Searching 47 defects again, with three times the random moves, found a state that was over 0.1 eV lower at 5 of their 154 stable charges (3%), all in oxides.", "definitions": "Couplings are for H = S·A·I, with the state's whole spin S, and include the sign of the isotope's magnetic moment. The isotropic part a is the contact term. The axial part b is half of the dipolar principal value of largest size, so an axial tensor has a + 2b along its axis and a − b across it. At g = 2, 28.0 MHz splits a line by 1 mT. Vzz is the electric field gradient's principal value of largest size, and η is |Vxx − Vyy|/|Vzz|. In the methods other than HSE06, b and Vzz are from the principal values whose axes lie nearest to HSE06's. An atom's spin is the net spin, in electrons, of all the space that is nearer to it than to any other atom, so a vacancy's is shared among its neighbours. The parts by angular momentum are those within its PAW sphere, which misses much of a diffuse orbital and can take in some of a neighbour's. Places are in Å from the defect's middle. They and the axes are in the Cartesian frame of the primitive cell below. A small v is a vacancy.", "notes": ["Spin lies in the d shell of Cr. Except in high-spin d⁵ and octahedral d³, the missing orbital term can change its couplings by up to a factor of three, or even their sign."], "structure_in_HSE06": {"in_words": "One Cr lies on a 4-fold site of Si, with 1 O at 1.84 Å and 3 N at 1.91 to 1.92 Å.", "atoms_as_element_x_y_z_spin": ["Cr 0.00 0.00 0.00 2.76", "O 1.66 0.47 0.63 0.06", "N -0.51 -1.66 0.79 0.01", "N -1.20 1.24 0.82 0.03", "N -0.64 -0.26 -1.79 0.05"]}, "spin_on_all_atoms_by_element": {"HSE06": {"Cr": 2.76, "N": 0.1, "O": 0.07, "Si": 0.06}, "DD-PBE0": {"Cr": 2.78, "N": 0.1, "O": 0.07, "Si": 0.06}, "r²SCAN": {"Cr": 2.71, "N": 0.14, "O": 0.08, "Si": 0.07}, "PBEsol": {"Cr": 2.65, "N": 0.17, "O": 0.09, "Si": 0.1}}, "isotopes": {"⁵³Cr": {"I": "3/2", "γ/2π_MHz/T": -2.411, "Q_barn": -0.15, "natural_abundance_percent": 9.501, "tests_on_radicals": {"with pure d spin": {"all_electron_a_in_HSE06_MHz": 62.9, "VASP's_error_percent": {"HSE06": 1, "r²SCAN": 27, "PBEsol": 7}}}}, "²⁹Si": {"I": "1/2", "γ/2π_MHz/T": -8.465, "natural_abundance_percent": 4.6832, "tests_on_radicals": {"with s-like spin": {"all_electron_a_in_HSE06_MHz": -416, "VASP's_error_percent": {"HSE06": 1, "r²SCAN": -5, "PBEsol": 2}}, "with pure p spin": {"all_electron_a_in_HSE06_MHz": -145, "VASP's_error_percent": {"HSE06": 3, "r²SCAN": -15, "PBEsol": 8}}, "VASP's_error_in_b_in_HSE06_percent": -1}}, "¹⁷O": {"I": "5/2", "γ/2π_MHz/T": -5.774, "Q_barn": -0.0256, "natural_abundance_percent": 0.038, "tests_on_radicals": {"with s-like spin": {"all_electron_a_in_HSE06_MHz": -275, "VASP's_error_percent": {"HSE06": 3, "r²SCAN": 15, "PBEsol": 6}}, "with pure p spin": {"all_electron_a_in_HSE06_MHz": -58.8, "VASP's_error_percent": {"HSE06": 5, "r²SCAN": 69, "PBEsol": 19}}, "VASP's_error_in_b_in_HSE06_percent": 2}}, "¹⁴N": {"I": "1", "γ/2π_MHz/T": 3.078, "Q_barn": 0.02044, "natural_abundance_percent": 99.632, "tests_on_radicals": {"with s-like spin": {"all_electron_a_in_HSE06_MHz": 127, "VASP's_error_percent": {"HSE06": 2, "r²SCAN": 13, "PBEsol": 5}}, "with pure p spin": {"all_electron_a_in_HSE06_MHz": 26.2, "VASP's_error_percent": {"HSE06": 6, "r²SCAN": 67, "PBEsol": 22}}, "VASP's_error_in_b_in_HSE06_percent": 3}}}, "about_the_shells": "No symmetry was imposed on the runs. The approximate point group has those of the crystal's operations that keep the nearby atoms within 0.07 Å (0.2 Å in a flexible network, if its bonds match), and the main spins and their couplings within 15%, in HSE06 or on a mesh if one was run. Spins and tensors are averaged over it, since the supercell and its k-point often have less symmetry than the defect. Where they split like nuclei by more than that, the group found is too low. A shell is the nuclei of one element that lie about as far from the defect's middle and whose principal values match within about 5% of the largest, by symmetry or by chance. Its values are their mean, and its place, neighbours and axis are those of one of them. Only the defect's own atoms, those with the most spin and the most strongly coupled are given, and none that lies nearly as close to the defect's image in the next cell. The values are for one frozen structure, whose spin can be gathered on fewer atoms than ESR finds. A real centre that hops or tunnels between like distortions shows their average, and one on another of the host's sites may differ.", "approximate_point_group": "C1", "shells": [{"nucleus": "⁵³Cr", "count": 1, "role": "the defect's own and the one with the most spin in HSE06", "place_Å": "0.00 0.00 0.00", "neighbours": "1 O at 1.84 Å and 3 N at 1.91 to 1.92 Å", "spin_on_each_atom": {"HSE06": 2.764, "DD-PBE0": 2.778, "r²SCAN": 2.707, "PBEsol": 2.65}, "spin_in_its_sphere_in_HSE06": {"s": 0.024, "p": 0.034, "d": 2.699}, "isotropic_a_MHz": {"HSE06": 24.3, "DD-PBE0": 25.4, "r²SCAN": 20.5, "PBEsol": 21.1}, "core's_part_of_a_in_HSE06_MHz": 51.1, "axial_b_MHz": {"HSE06": -3.55, "DD-PBE0": -3.49, "r²SCAN": -3.06, "PBEsol": -4.13}, "principal_values_in_HSE06_MHz": [30.7, 24.9, 17.2], "quadrupole_coupling_eQVzz/h_MHz": {"HSE06": 33.1, "DD-PBE0": 33.2, "r²SCAN": 32.9, "PBEsol": 33.0}, "η_in_HSE06": 0.68}, {"nucleus": "²⁹Si", "count": 1, "place_Å": "-1.45 -2.82 0.02", "from_the_nearest_atom_with_the_most_spin_Å": 3.17, "neighbours": "1 O at 1.63 Å and 3 N at 1.68 to 1.74 Å", "spin_on_each_atom": {"HSE06": 0.009, "DD-PBE0": 0.009, "r²SCAN": 0.011, "PBEsol": 0.013}, "spin_in_its_sphere_in_HSE06": {"s": 0.003, "p": 0.005, "d": 0.002}, "isotropic_a_MHz": {"HSE06": -9.22, "DD-PBE0": -8.64, "r²SCAN": -11.2, "PBEsol": -13.3}, "axial_b_MHz": {"HSE06": -0.79, "DD-PBE0": -0.78, "r²SCAN": -0.8, "PBEsol": -0.8}, "principal_values_in_HSE06_MHz": [-10.8, -8.61, -8.26], "axis_of_b_in_HSE06": "0.52 0.83 0.20"}, {"nucleus": "²⁹Si", "count": 1, "place_Å": "-0.17 -1.72 2.44", "from_the_nearest_atom_with_the_most_spin_Å": 2.99, "neighbours": "1 O at 1.64 Å and 3 N at 1.69 to 1.74 Å", "spin_on_each_atom": {"HSE06": 0.009, "DD-PBE0": 0.008, "r²SCAN": 0.011, "PBEsol": 0.013}, "spin_in_its_sphere_in_HSE06": {"s": 0.003, "p": 0.004, "d": 0.001}, "isotropic_a_MHz": {"HSE06": -8.71, "DD-PBE0": -8.37, "r²SCAN": -10.1, "PBEsol": -11.2}, "axial_b_MHz": {"HSE06": -0.72, "DD-PBE0": -0.73, "r²SCAN": -0.69, "PBEsol": -0.68}, "principal_values_in_HSE06_MHz": [-10.2, -8.09, -7.9], "axis_of_b_in_HSE06": "0.12 -0.36 0.93"}, {"nucleus": "²⁹Si", "count": 1, "place_Å": "-1.48 1.04 2.46", "from_the_nearest_atom_with_the_most_spin_Å": 3.06, "neighbours": "1 O at 1.63 Å and 3 N at 1.67 to 1.74 Å", "spin_on_each_atom": {"HSE06": 0.008, "DD-PBE0": 0.007, "r²SCAN": 0.009, "PBEsol": 0.011}, "spin_in_its_sphere_in_HSE06": {"s": 0.002, "p": 0.004, "d": 0.002}, "isotropic_a_MHz": {"HSE06": -7.5, "DD-PBE0": -7.19, "r²SCAN": -8.73, "PBEsol": -9.65}, "axial_b_MHz": {"HSE06": -0.79, "DD-PBE0": -0.79, "r²SCAN": -0.79, "PBEsol": -0.79}, "principal_values_in_HSE06_MHz": [-9.08, -6.85, -6.57], "axis_of_b_in_HSE06": "-0.44 0.13 0.89"}, {"nucleus": "²⁹Si", "count": 1, "place_Å": "-1.49 1.02 -2.43", "from_the_nearest_atom_with_the_most_spin_Å": 3.02, "neighbours": "1 O at 1.62 Å and 3 N at 1.66 to 1.74 Å", "spin_on_each_atom": {"HSE06": 0.011, "DD-PBE0": 0.01, "r²SCAN": 0.013, "PBEsol": 0.016}, "spin_in_its_sphere_in_HSE06": {"s": 0.002, "p": 0.004, "d": 0.003}, "isotropic_a_MHz": {"HSE06": -6.63, "DD-PBE0": -6.25, "r²SCAN": -7.82, "PBEsol": -9.04}, "axial_b_MHz": {"HSE06": -0.61, "DD-PBE0": -0.61, "r²SCAN": -0.59, "PBEsol": -0.6}, "principal_values_in_HSE06_MHz": [-7.85, -6.4, -5.64], "axis_of_b_in_HSE06": "0.60 -0.53 0.60"}, {"nucleus": "²⁹Si", "count": 1, "place_Å": "-1.50 2.69 0.03", "from_the_nearest_atom_with_the_most_spin_Å": 3.08, "neighbours": "1 O at 1.63 Å and 3 N at 1.68 to 1.73 Å", "spin_on_each_atom": {"HSE06": 0.007, "DD-PBE0": 0.006, "r²SCAN": 0.008, "PBEsol": 0.01}, "spin_in_its_sphere_in_HSE06": {"s": 0.002, "p": 0.003, "d": 0.001}, "isotropic_a_MHz": {"HSE06": -6.08, "DD-PBE0": -5.71, "r²SCAN": -7.58, "PBEsol": -8.73}, "axial_b_MHz": {"HSE06": -0.78, "DD-PBE0": -0.78, "r²SCAN": -0.79, "PBEsol": -0.78}, "principal_values_in_HSE06_MHz": [-7.63, -5.51, -5.1], "axis_of_b_in_HSE06": "-0.37 0.92 -0.11"}, {"nucleus": "¹⁷O", "count": 1, "place_Å": "1.66 0.47 0.63", "from_the_nearest_atom_with_the_most_spin_Å": 1.84, "neighbours": "1 Si at 1.59 Å and 1 Cr at 1.84 Å", "spin_on_each_atom": {"HSE06": 0.061, "DD-PBE0": 0.06, "r²SCAN": 0.069, "PBEsol": 0.072}, "spin_in_its_sphere_in_HSE06": {"p": 0.025}, "isotropic_a_MHz": {"HSE06": -0.54, "DD-PBE0": -0.86, "r²SCAN": -2.95, "PBEsol": 1.66}, "core's_part_of_a_in_HSE06_MHz": 1.72, "axial_b_MHz": {"HSE06": -2.78, "DD-PBE0": -2.75, "r²SCAN": -2.93, "PBEsol": -2.84}, "principal_values_in_HSE06_MHz": [-6.11, 3.5, 0.99], "axis_of_b_in_HSE06": "0.51 0.28 0.81", "quadrupole_coupling_eQVzz/h_MHz": {"HSE06": -2.96, "DD-PBE0": -3.0, "r²SCAN": -2.75, "PBEsol": -2.66}, "η_in_HSE06": 0.18}, {"nucleus": "¹⁴N", "count": 1, "place_Å": "-1.20 1.24 0.82", "from_the_nearest_atom_with_the_most_spin_Å": 1.91, "neighbours": "2 Si at 1.67 to 1.68 Å and 1 Cr at 1.91 Å", "spin_on_each_atom": {"HSE06": 0.026, "DD-PBE0": 0.024, "r²SCAN": 0.035, "PBEsol": 0.043}, "spin_in_its_sphere_in_HSE06": {"s": -0.005, "p": -0.005}, "isotropic_a_MHz": {"HSE06": -4.68, "DD-PBE0": -4.67, "r²SCAN": -3.23, "PBEsol": -4.34}, "core's_part_of_a_in_HSE06_MHz": -0.06, "axial_b_MHz": {"HSE06": 0.56, "DD-PBE0": 0.54, "r²SCAN": 0.57, "PBEsol": 0.6}, "principal_values_in_HSE06_MHz": [-5.58, -4.89, -3.56], "axis_of_b_in_HSE06": "0.83 0.38 0.41", "quadrupole_coupling_eQVzz/h_MHz": {"HSE06": -1.77, "DD-PBE0": -1.77, "r²SCAN": -1.7, "PBEsol": -1.65}, "η_in_HSE06": 0.2}], "agreement_between_methods": {"about": "Each is against HSE06. The overlap is 1 − Σ|s − s′|/Σ(|s| + |s′|) over all atoms, and is 1 where their spins are the same. The counts and the mean are over the shells above that have a principal value of 5 MHz or more in HSE06, and the mean is of the changes' sizes, in the principal value whose axis lies nearest to that of HSE06's largest.", "DD-PBE0": {"overlap_of_the_atoms'_spins": 1.0, "shells_with_the_same_sign_of_a": "8 of 8", "same_strongest_shell": true, "mean_change_in_the_largest_principal_value_percent": 4}, "r²SCAN": {"overlap_of_the_atoms'_spins": 0.98, "shells_with_the_same_sign_of_a": "8 of 8", "same_strongest_shell": true, "mean_change_in_the_largest_principal_value_percent": 21}, "PBEsol": {"overlap_of_the_atoms'_spins": 0.96, "shells_with_the_same_sign_of_a": "7 of 8", "same_strongest_shell": true, "mean_change_in_the_largest_principal_value_percent": 25}}, "host_crystal": {"space_group": "Cmc2_1", "primitive_cell_Å": ["0.0000 0.0000 4.8559", "4.4423 2.7505 0.0000", "-4.4423 2.7505 0.0000"], "supercell_matrix": [[-2, 2, 1], [-2, -2, -1], [0, -2, 1]], "nearest_image_Å": 13.5}, "run_times": ["a rough start in PBEsol or PBEsol+U, an HSE06 relaxation, and the couplings in HSE06 and then in the three other methods, in VASP (160 atoms): 3,561 s on 16 vCPUs (AMD EPYC)."]}